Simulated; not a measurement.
{"formula": "Ba2TmRuO6", "space_group": "Fm-3m", "property": "effective masses", "method": {"name": "r²SCAN without spin–orbit coupling or phonons, as the bare bands' conductivity masses, averaged over each edge's carriers at 300 K", "program": "Our DFT code and BoltzTraP2 26.3.1", "known_error": "We have no test on magnets, whose masses depend strongly on the functional."}, "notes": ["The distance to the next band is the least at one k-point, among the states within 0.1 eV of the edge.", "The masses are averaged over magnetic domains.", "Real 4f levels, which are left out, can lie within the gap, and then take the place of a band edge.", "The moments are held in their order, which a real crystal may have lost at 300 K. Another order, even of nearly the same energy, can halve or double a heavy mass.", "The remaining notes are on the crystal's structure and ground state.", "Tm is calculated as trivalent, with its 4f electrons held in the core, so their moment and levels are left out. Its PAW file is pslibrary's, regenerated with an added f projector that was set by agreement with VASP.", "r²SCAN can choose the wrong magnetic order, or give one to a crystal that really has none."], "caution": "Some of these results are doubtful; see the notes after them.", "structure": {"cell": {"a": 8.291}, "sites": [["Ba", "8c", 0.25, 0.25, 0.25], ["Tm", "4a", 0, 0, 0], ["Ru", "4b", 0.5, 0.5, 0.5], ["O", "24e", 0.2637, 0, 0]], "relaxed_in": "r²SCAN", "starting_structure": "a calculated one from the Materials Project"}, "values": {"electron_mass_mₑ": 0.87, "electron_density_of_states_mass_mₑ": 1.5, "effective_density_of_conduction_states_at_300_K_per_cm3": 4.6e+19, "distance_to_the_next_conduction_band_of_its_spin_eV": 0.52, "hole_mass_mₑ": 2.6, "hole_density_of_states_mass_mₑ": 3.3, "effective_density_of_valence_states_at_300_K_per_cm3": 1.5e+20, "distance_to_the_next_valence_band_of_its_spin_eV": 0.28}, "ground_state": {"method": "r²SCAN", "program": "our DFT code", "energy_above_hull_meV_per_atom": 0, "magnetic_order_without_4f_moments": "antiferromagnetic"}, "notes_on_the_results": {"notes": ["The gap of these bands, 0.91 eV, is well under HSE06's, 2.17, so their edges may be other states than the real ones, or have other shapes.", "The magnetic cell is twice as large as the crystal's primitive cell. That folds the bands, so the next band can be the same one, brought from another wavevector.", "The remaining notes are on the crystal's structure and ground state.", "Without a U, the gap in r²SCAN of a compound with moments on an open d shell can be several times too narrow.", "The ground state leaves out spin–orbit coupling, which is strong on Ru, and can change or remove the moments, and with them the order and any gap."]}, "run_times": {"this_property": ["Our DFT code, r²SCAN single point with band energies, 5 runs (20 atoms, 150 k-points, spin-polarised): from 18 s (bands at 30 k-points) to 44 s (bands at 320 k-points) on 16 vCPUs (AMD EPYC), summing to 2.4 min.", "BoltzTraP2, band interpolation and Boltzmann transport (20 atoms, 8 bands, 324 irreducible k-points): 7 s on 4 vCPUs (AMD EPYC).", "Together these used 39 vCPU-minutes."]}}